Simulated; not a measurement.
{"material": "amorphous Ti₀.₉Nd₀.₁O₁.₉₅ on InGaAs₂", "family": "amorphous insulators on silicon, germanium and other cubic channels", "design": {"channel": "InGaAs2", "host": "Ti", "guest": "Nd", "share": 0.1, "nitrogen": 0}, "what": "one periodic stack of amorphous Ti₀.₉Nd₀.₁O₁.₉₅ and InGaAs₂(001), with two interfaces", "formula": "Ga24In24Nd4Ti40As40O98", "method": "A stack is periodic, with two abrupt interfaces on InGaAs₂(001), and has no native oxide, interlayer, hydrogen or fixed charge. Both of the channel's faces end in Ga and In. The insulator has just enough extra anions to take the electrons of the faces' cut bonds. The channel is an unstrained, ordered cell of eight atoms, and not a random alloy. The insulator was melted and quenched between the faces by the learned potential PET-MAD, with every mass set to 25 u, under restraints that keep the channel whole, its back bonds free of anions, the anions apart and the film unpolarised. Then r²SCAN relaxed it for up to about eight steps at one k-point, with the channel's inner planes held, and lined up the two sides by the potentials at their atoms. The insulator's edges are medians over 6 cells of the glass alone, which PET-MAD quenched and r²SCAN relaxed. They are from PBE0 with 1/ε∞ of exact exchange, in one snapshot of PET-MAD's zero-point and 300 K vibrations. The channel's edges are HSE06's at r²SCAN's lattice, with the valence edge raised as spin–orbit coupling raises r²SCAN's. The code is our DFT code, but for the channel's lattice and spin–orbit shift and the glass's ε∞, which are VASP's.", "check_against_measurements": {"summary": "This method failed its check, against internal photoemission from one group on 12 channels and photoemission from seven groups on silicon. Between channels, a change in the insulator's conduction edge over the channel's valence edge was 0.68 eV off (root mean square), where 0.5 was allowed and predicting no change gives 0.70. A change of insulator was 0.69 eV off for electrons, against 0.64, and 0.87 for holes, against 0.92. Without silica, both were about twice as far off as predicting no change. Against internal photoemission, the conduction edges of insulators other than silica lay 0.5 eV too low on silicon, on average, and 0.5 eV too high on germanium. Barriers for holes were 0.7 eV too high on average, and Al₂O₃'s and HfO₂'s on silicon 0.9 to 2.3 eV too high. Nine of the alloy channels weren't compared, SiGe among them. The channel's gap, which the barrier for electrons subtracts, is unchecked, as are the density, the permittivity and the bonds.", "properties": {}}, "known_limit": "Where our DFT code holds a lanthanide's 4f shell in the core, it uses pslibrary's PAW files with an added f projector. That projector was set by agreement with VASP, so a repeat in VASP isn't wholly independent.", "caveats": ["The potential feels no long-range field, and it sets where the ions near the interface end up, and so the interface's dipole. Melting eight pairs again in r²SCAN moved their mean barriers by up to 0.7 eV, and the standard errors leave that out.", "A stack has a gap if r²SCAN gives it over 0.3 eV at its one k-point. The others are averaged in, and the mean is unsound if they are the majority.", "The learned potential treated Nd as La. DFT has Nd with its 4f shell in the core, so the edges leave out any 4f levels.", "By our own rule, a cell is partly crystallised if its cations' strongest Bragg peak is over half a perfect crystal's. Glassy ones have 0.15 to 0.4 of it, and some lie between.", "The hybrid's gaps of these glasses can miss those of real films by about 2 eV either way. Silica's is 9.9 eV against a measured 8.9 (Afanas'ev and Stesmans, 2000)."], "this_stack": {"electron_barrier_ev": 1.529, "hole_barrier_ev": 2.487, "r2scan_gap_at_one_k_point_ev": 1.341}, "mean_of_all_stacks": {"electron_barrier_ev": 1.483, "hole_barrier_ev": 2.534, "percent_with_a_gap": 100.0}, "partly_crystallised": false, "strongest_bragg_peak_of_the_cations": 0.209, "mean_atom_of_the_channel_faces": {"bonds_to_insulator_anions": 2.25, "bonds_to_insulator_cations": 0.312, "bonds_along_the_face": 0.0, "share_with_under_four_bonds": 0.0}, "largest_force_left_ev_angstrom": 0.123, "quench_ps": 13.8, "structure_from_learned_potential": {"lattice_angstrom": [[11.782, 0.0, 0.0], [0.0, 11.782, 0.0], [0.0, 0.0, 30.487]], "sites_fractional": [["Ga", 0.0044, 0.0198, 0.4624], ["In", 0.2112, 0.2194, 0.5025], ["Ga", 0.0176, 0.5208, 0.4798], ["In", 0.2449, 0.7579, 0.489], ["Ga", 0.495, 0.9973, 0.4684], ["In", 0.7118, 0.2192, 0.4794], ["Ga", 0.5039, 0.5142, 0.4749], ["In", 0.6913, 0.7258, 0.4856], ["As", 0.1196, 0.3657, 0.4412], ["As", 0.3668, 0.1368, 0.4373], ["As", 0.1187, 0.8691, 0.4301], ["As", 0.375, 0.6356, 0.4329], ["As", 0.6052, 0.3679, 0.4332], ["As", 0.8767, 0.1455, 0.4269], ["As", 0.6134, 0.8657, 0.4268], ["As", 0.8784, 0.6373, 0.4404], ["Ga", 0.0059, 0.259, 0.3844], ["In", 0.2532, 0.002, 0.3859], ["Ga", 0.9964, 0.7475, 0.3859], ["In", 0.2488, 0.4961, 0.3882], ["Ga", 0.4909, 0.2442, 0.3859], ["In", 0.7516, 0.9995, 0.3846], ["Ga", 0.4933, 0.7442, 0.383], ["In", 0.7518, 0.4995, 0.3896], ["As", 0.1151, 0.125, 0.3381], ["As", 0.385, 0.375, 0.3381], ["As", 0.1151, 0.625, 0.3381], ["As", 0.385, 0.875, 0.3381], ["As", 0.6151, 0.125, 0.3381], ["As", 0.885, 0.375, 0.3381], ["As", 0.6151, 0.625, 0.3381], ["As", 0.885, 0.875, 0.3381], ["Ga", 0.0, 0.0, 0.2898], ["In", 0.25, 0.25, 0.2898], ["Ga", 0.0, 0.5, 0.2898], ["In", 0.25, 0.75, 0.2898], ["Ga", 0.5, 0.0, 0.2898], ["In", 0.75, 0.25, 0.2898], ["Ga", 0.5, 0.5, 0.2898], ["In", 0.75, 0.75, 0.2898], ["As", 0.1151, 0.375, 0.2415], ["As", 0.385, 0.125, 0.2415], ["As", 0.1151, 0.875, 0.2415], ["As", 0.385, 0.625, 0.2415], ["As", 0.6151, 0.375, 0.2415], ["As", 0.885, 0.125, 0.2415], ["As", 0.6151, 0.875, 0.2415], ["As", 0.885, 0.625, 0.2415], ["Ga", 0.0, 0.25, 0.1932], ["In", 0.25, 0.0, 0.1932], ["Ga", 0.0, 0.75, 0.1932], ["In", 0.25, 0.5, 0.1932], ["Ga", 0.5, 0.25, 0.1932], ["In", 0.75, 0.0, 0.1932], ["Ga", 0.5, 0.75, 0.1932], ["In", 0.75, 0.5, 0.1932], ["As", 0.1151, 0.125, 0.1449], ["As", 0.385, 0.375, 0.1449], ["As", 0.1151, 0.625, 0.1449], ["As", 0.385, 0.875, 0.1449], ["As", 0.6151, 0.125, 0.1449], ["As", 0.885, 0.375, 0.1449], ["As", 0.6151, 0.625, 0.1449], ["As", 0.885, 0.875, 0.1449], ["Ga", 0.9971, 0.0096, 0.0952], ["In", 0.2388, 0.2562, 0.0957], ["Ga", 0.994, 0.5047, 0.0934], ["In", 0.2372, 0.76, 0.0971], ["Ga", 0.4988, 0.004, 0.0985], ["In", 0.7441, 0.2567, 0.0946], ["Ga", 0.4956, 0.5063, 0.1], ["In", 0.7536, 0.7473, 0.0953], ["As", 0.0963, 0.3736, 0.0437], ["As", 0.3847, 0.1316, 0.052], ["As", 0.1075, 0.8842, 0.0456], ["As", 0.3768, 0.6307, 0.0539], ["As", 0.6045, 0.3896, 0.0517], ["As", 0.885, 0.139, 0.046], ["As", 0.6125, 0.8787, 0.0509], ["As", 0.884, 0.6338, 0.0382], ["Ga", 0.9689, 0.2712, 0.9852], ["In", 0.2678, 0.9938, 0.0051], ["Ga", 0.9878, 0.7835, 0.99], ["In", 0.2677, 0.4796, 0.0103], ["Ga", 0.4915, 0.2587, 0.0025], ["In", 0.7715, 0.9817, 0.0076], ["Ga", 0.4851, 0.7603, 0.007], ["In", 0.7041, 0.5351, 0.0007], ["O", 0.2486, 0.8382, 0.8859], ["Ti", 0.6133, 0.6984, 0.6046], ["O", 0.5095, 0.817, 0.6181], ["O", 0.3965, 0.3701, 0.9781], ["Ti", 0.6471, 0.4373, 0.7978], ["O", 0.7321, 0.0186, 0.9412], ["Ti", 0.8642, 0.9482, 0.9052], ["O", 0.6798, 0.6666, 0.8855], ["O", 0.2249, 0.4971, 0.9448], ["Ti", 0.368, 0.0683, 0.5855], ["O", 0.7214, 0.4248, 0.8498], ["Ti", 0.379, 0.5666, 0.5653], ["O", 0.9735, 0.4756, 0.5387], ["O", 0.4337, 0.9893, 0.8843], ["O", 0.0726, 0.4681, 0.6276], ["O", 0.4644, 0.6524, 0.8317], ["Ti", 0.0634, 0.6053, 0.6663], ["O", 0.4879, 0.4153, 0.814], ["O", 0.6713, 0.4796, 0.9371], ["Ti", 0.5543, 0.7473, 0.7981], ["O", 0.6842, 0.2454, 0.9031], ["Ti", 0.3793, 0.1382, 0.8999], ["O", 0.2587, 0.0294, 0.9392], ["O", 0.2484, 0.0862, 0.6326], ["O", 0.2451, 0.7987, 0.7578], ["Ti", 0.3489, 0.0619, 0.6811], ["Ti", 0.09, 0.5534, 0.5662], ["Ti", 0.8906, 0.7699, 0.6164], ["O", 0.1336, 0.6071, 0.5111], ["Ti", 0.1594, 0.4846, 0.7604], ["O", 0.1608, 0.3396, 0.7915], ["O", 0.0303, 0.5421, 0.7796], ["Ti", 0.0895, 0.8182, 0.8867], ["Ti", 0.6362, 0.142, 0.9414], ["O", 0.7219, 0.1422, 0.7093], ["Ti", 0.7834, 0.2557, 0.7494], ["O", 0.4492, 0.2208, 0.8578], ["Ti", 0.1961, 0.3585, 0.6156], ["O", 0.5996, 0.9611, 0.69], ["O", 0.7045, 0.7974, 0.8112], ["O", 0.0638, 0.1697, 0.959], ["Ti", 0.3688, 0.8785, 0.9175], ["O", 0.3168, 0.9151, 0.5831], ["O", 0.2378, 0.117, 0.718], ["O", 0.6208, 0.6916, 0.667], ["O", 0.7734, 0.6847, 0.5997], ["O", 0.0241, 0.9839, 0.9011], ["Ti", 0.1933, 0.8237, 0.5946], ["O", 0.4638, 0.079, 0.6324], ["O", 0.3826, 0.8619, 0.9808], ["Ti", 0.8729, 0.7961, 0.7178], ["Ti", 0.5202, 0.8407, 0.6819], ["Nd", 0.9253, 0.2943, 0.5753], ["O", 0.7907, 0.997, 0.8602], ["O", 0.1569, 0.3764, 0.7119], ["O", 0.2784, 0.4139, 0.8599], ["O", 0.51, 0.1008, 0.7888], ["O", 0.6273, 0.0654, 0.4904], ["Ti", 0.1233, 0.11, 0.9103], ["Ti", 0.5986, 0.1323, 0.665], ["O", 0.8031, 0.6667, 0.7309], ["Ti", 0.0212, 0.9652, 0.5495], ["O", 0.9585, 0.0574, 0.6727], ["Ti", 0.0766, 0.0893, 0.636], ["O", 0.2447, 0.5107, 0.5887], ["O", 0.8726, 0.3394, 0.6423], ["O", 0.8964, 0.8045, 0.8814], ["O", 0.4952, 0.8798, 0.8089], ["Nd", 0.7223, 0.0088, 0.5551], ["O", 0.1009, 0.076, 0.5075], ["O", 0.7206, 0.0686, 0.6303], ["O", 0.1252, 0.8433, 0.5384], ["O", 0.5194, 0.4679, 0.6917], ["O", 0.4624, 0.1613, 0.7029], ["O", 0.6136, 0.7957, 0.5472], ["Ti", 0.7903, 0.7185, 0.8503], ["O", 0.8432, 0.6069, 0.8167], ["O", 0.4417, 0.5158, 0.8991], ["O", 0.6051, 0.5755, 0.7684], ["O", 0.2093, 0.7412, 0.6465], ["O", 0.7803, 0.2004, 0.5411], ["O", 0.8758, 0.8772, 0.9693], ["O", 0.3673, 0.9035, 0.6911], ["Ti", 0.4663, 0.2408, 0.7959], ["O", 0.9092, 0.9662, 0.5075], ["Ti", 0.7563, 0.3792, 0.9074], ["O", 0.5829, 0.2775, 0.6511], ["O", 0.9297, 0.2781, 0.7252], ["Ti", 0.88, 0.5538, 0.7619], ["O", 0.0374, 0.6758, 0.5967], ["O", 0.477, 0.153, 0.9486], ["O", 0.305, 0.1936, 0.7957], ["O", 0.3794, 0.3281, 0.7391], ["O", 0.8188, 0.8632, 0.6596], ["O", 0.2822, 0.545, 0.7879], ["O", 0.2716, 0.2571, 0.9136], ["Nd", 0.6885, 0.0061, 0.7946], ["O", 0.9642, 0.5161, 0.6983], ["Ti", 0.5482, 0.6289, 0.9146], ["O", 0.9855, 0.792, 0.7573], ["O", 0.6488, 0.1985, 0.9945], ["Ti", 0.4548, 0.3292, 0.6816], ["O", 0.0877, 0.2515, 0.6437], ["O", 0.4024, 0.6637, 0.6961], ["O", 0.4076, 0.8773, 0.4967], ["O", 0.4017, 0.4796, 0.5196], ["Ti", 0.275, 0.7382, 0.7027], ["O", 0.0735, 0.7594, 0.9407], ["O", 0.3336, 0.7145, 0.5517], ["Ti", 0.3855, 0.5178, 0.8328], ["O", 0.5737, 0.6543, 0.9759], ["O", 0.0884, 0.7098, 0.8446], ["O", 0.0803, 0.2271, 0.8703], ["O", 0.0976, 0.931, 0.6135], ["O", 0.1699, 0.6109, 0.711], ["O", 0.4679, 0.7577, 0.912], ["O", 0.3336, 0.1728, 0.5476], ["Ti", 0.3268, 0.4111, 0.9213], ["Ti", 0.1108, 0.7861, 0.7924], ["Ti", 0.8088, 0.0167, 0.6807], ["Ti", 0.5511, 0.6078, 0.7116], ["O", 0.5443, 0.7689, 0.7376], ["O", 0.6206, 0.2976, 0.7712], ["O", 0.8947, 0.8848, 0.5785], ["O", 0.126, 0.9153, 0.8189], ["O", 0.9716, 0.7304, 0.6716], ["O", 0.5035, 0.9999, 0.5578], ["O", 0.0001, 0.1037, 0.5847], ["O", 0.2451, 0.1015, 0.8625], ["O", 0.5163, 0.5848, 0.5936], ["O", 0.8757, 0.3481, 0.9469], ["O", 0.3367, 0.3341, 0.6422], ["O", 0.6242, 0.5772, 0.5019], ["O", 0.8108, 0.9386, 0.735], ["O", 0.7902, 0.4268, 0.7623], ["Nd", 0.3246, 0.9798, 0.8084], ["Ti", 0.2398, 0.2624, 0.7438], ["Ti", 0.4595, 0.8547, 0.5536], ["O", 0.8069, 0.1686, 0.7921], ["Ti", 0.2127, 0.2654, 0.8466], ["Ti", 0.9842, 0.3564, 0.6805], ["O", 0.1512, 0.3141, 0.5625]]}, "structure_after_r2scan": {"lattice_angstrom": [[11.782, 0.0, 0.0], [0.0, 11.782, 0.0], [0.0, 0.0, 30.487]], "sites_fractional": [["Ga", 0.0098, 0.0148, 0.4628], ["In", 0.2275, 0.2059, 0.5035], ["Ga", 0.0296, 0.5133, 0.4801], ["In", 0.2613, 0.7577, 0.4902], ["Ga", 0.5051, 0.9924, 0.4722], ["In", 0.721, 0.2141, 0.4833], ["Ga", 0.5133, 0.5074, 0.4729], ["In", 0.7039, 0.7199, 0.4865], ["As", 0.1267, 0.3581, 0.4413], ["As", 0.3763, 0.1313, 0.4389], ["As", 0.1246, 0.8644, 0.4313], ["As", 0.3817, 0.6319, 0.4332], ["As", 0.6139, 0.3593, 0.4334], ["As", 0.882, 0.1431, 0.4284], ["As", 0.6205, 0.862, 0.4286], ["As", 0.8878, 0.6337, 0.4418], ["Ga", 0.0071, 0.259, 0.3847], ["In", 0.254, 0.0023, 0.3869], ["Ga", 0.9993, 0.7479, 0.3864], ["In", 0.2491, 0.4959, 0.3889], ["Ga", 0.4933, 0.2434, 0.3861], ["In", 0.7529, 0.0002, 0.3856], ["Ga", 0.4962, 0.7462, 0.3837], ["In", 0.7546, 0.4998, 0.3906], ["As", 0.1151, 0.125, 0.3381], ["As", 0.385, 0.375, 0.3381], ["As", 0.1151, 0.625, 0.3381], ["As", 0.385, 0.875, 0.3381], ["As", 0.6151, 0.125, 0.3381], ["As", 0.885, 0.375, 0.3381], ["As", 0.6151, 0.625, 0.3381], ["As", 0.885, 0.875, 0.3381], ["Ga", 0.0, 0.0, 0.2898], ["In", 0.25, 0.25, 0.2898], ["Ga", 0.0, 0.5, 0.2898], ["In", 0.25, 0.75, 0.2898], ["Ga", 0.5, 0.0, 0.2898], ["In", 0.75, 0.25, 0.2898], ["Ga", 0.5, 0.5, 0.2898], ["In", 0.75, 0.75, 0.2898], ["As", 0.1151, 0.375, 0.2415], ["As", 0.385, 0.125, 0.2415], ["As", 0.1151, 0.875, 0.2415], ["As", 0.385, 0.625, 0.2415], ["As", 0.6151, 0.375, 0.2415], ["As", 0.885, 0.125, 0.2415], ["As", 0.6151, 0.875, 0.2415], ["As", 0.885, 0.625, 0.2415], ["Ga", 0.0, 0.25, 0.1932], ["In", 0.25, 0.0, 0.1932], ["Ga", 0.0, 0.75, 0.1932], ["In", 0.25, 0.5, 0.1932], ["Ga", 0.5, 0.25, 0.1932], ["In", 0.75, 0.0, 0.1932], ["Ga", 0.5, 0.75, 0.1932], ["In", 0.75, 0.5, 0.1932], ["As", 0.1151, 0.125, 0.1449], ["As", 0.385, 0.375, 0.1449], ["As", 0.1151, 0.625, 0.1449], ["As", 0.385, 0.875, 0.1449], ["As", 0.6151, 0.125, 0.1449], ["As", 0.885, 0.375, 0.1449], ["As", 0.6151, 0.625, 0.1449], ["As", 0.885, 0.875, 0.1449], ["Ga", 0.9992, 0.0071, 0.096], ["In", 0.2376, 0.2575, 0.0967], ["Ga", 0.9952, 0.5028, 0.0942], ["In", 0.2394, 0.7578, 0.0972], ["Ga", 0.4994, 0.0026, 0.0991], ["In", 0.7452, 0.2558, 0.0945], ["Ga", 0.4965, 0.5054, 0.0994], ["In", 0.7522, 0.7483, 0.0962], ["As", 0.0983, 0.3722, 0.0432], ["As", 0.3809, 0.1284, 0.0543], ["As", 0.1067, 0.8802, 0.0463], ["As", 0.3779, 0.6284, 0.053], ["As", 0.6074, 0.39, 0.0501], ["As", 0.8902, 0.138, 0.0476], ["As", 0.6122, 0.8787, 0.051], ["As", 0.8831, 0.6316, 0.0408], ["Ga", 0.9748, 0.2619, 0.9869], ["In", 0.2671, 0.99, 0.0066], ["Ga", 0.9815, 0.7775, 0.9929], ["In", 0.2691, 0.4773, 0.0091], ["Ga", 0.4891, 0.2524, 0.0065], ["In", 0.7713, 0.985, 0.0094], ["Ga", 0.4867, 0.7586, 0.0074], ["In", 0.7049, 0.5427, 0.001], ["O", 0.2345, 0.8316, 0.8896], ["Ti", 0.6326, 0.6811, 0.6088], ["O", 0.5303, 0.7979, 0.6224], ["O", 0.3993, 0.3648, 0.979], ["Ti", 0.6689, 0.4211, 0.7999], ["O", 0.7392, 0.0261, 0.9416], ["Ti", 0.8588, 0.9419, 0.907], ["O", 0.652, 0.6703, 0.8678], ["O", 0.2367, 0.4956, 0.9427], ["Ti", 0.3832, 0.0436, 0.5878], ["O", 0.7404, 0.4029, 0.8526], ["Ti", 0.4031, 0.5505, 0.5648], ["O", 0.9953, 0.4631, 0.5398], ["O", 0.43, 0.9752, 0.8865], ["O", 0.0983, 0.4606, 0.6303], ["O", 0.4537, 0.6439, 0.8256], ["Ti", 0.0875, 0.5887, 0.6692], ["O", 0.5084, 0.4, 0.8169], ["O", 0.6982, 0.5117, 0.9334], ["Ti", 0.5734, 0.7324, 0.8053], ["O", 0.6621, 0.2732, 0.9195], ["Ti", 0.3828, 0.1294, 0.9032], ["O", 0.2573, 0.0223, 0.9405], ["O", 0.263, 0.0664, 0.6358], ["O", 0.2744, 0.7747, 0.7628], ["Ti", 0.3668, 0.0438, 0.6832], ["Ti", 0.113, 0.5458, 0.5646], ["Ti", 0.9106, 0.7564, 0.6149], ["O", 0.1493, 0.5999, 0.51], ["Ti", 0.169, 0.4668, 0.7596], ["O", 0.1692, 0.3187, 0.7927], ["O", 0.0519, 0.5298, 0.7877], ["Ti", 0.0779, 0.8087, 0.8928], ["Ti", 0.6341, 0.1423, 0.947], ["O", 0.7382, 0.1244, 0.7116], ["Ti", 0.8006, 0.2388, 0.7517], ["O", 0.4665, 0.2018, 0.8622], ["Ti", 0.2165, 0.3485, 0.6161], ["O", 0.6124, 0.9431, 0.6954], ["O", 0.7374, 0.7878, 0.8049], ["O", 0.0637, 0.1569, 0.959], ["Ti", 0.3611, 0.8662, 0.9192], ["O", 0.3326, 0.8892, 0.5886], ["O", 0.258, 0.1019, 0.7212], ["O", 0.6421, 0.6724, 0.6719], ["O", 0.792, 0.6717, 0.6005], ["O", 0.0243, 0.9684, 0.9007], ["Ti", 0.1982, 0.8096, 0.5987], ["O", 0.4776, 0.0641, 0.6352], ["O", 0.3818, 0.8581, 0.9816], ["Ti", 0.9011, 0.7848, 0.7168], ["Ti", 0.5358, 0.8205, 0.6863], ["Nd", 0.9499, 0.2829, 0.5746], ["O", 0.7888, 0.9824, 0.8603], ["O", 0.177, 0.3543, 0.7131], ["O", 0.2915, 0.4026, 0.8599], ["O", 0.5302, 0.0896, 0.7911], ["O", 0.6339, 0.0633, 0.4957], ["Ti", 0.125, 0.0974, 0.9107], ["Ti", 0.6131, 0.1149, 0.6686], ["O", 0.8449, 0.6561, 0.7388], ["Ti", 0.0338, 0.958, 0.5497], ["O", 0.9744, 0.0505, 0.6735], ["Ti", 0.0946, 0.079, 0.6379], ["O", 0.2647, 0.4993, 0.5872], ["O", 0.8968, 0.3355, 0.6405], ["O", 0.8854, 0.7915, 0.8891], ["O", 0.5272, 0.87, 0.8143], ["Nd", 0.7382, 0.0018, 0.5572], ["O", 0.109, 0.0687, 0.5075], ["O", 0.7317, 0.0477, 0.6324], ["O", 0.144, 0.8399, 0.5402], ["O", 0.5334, 0.4528, 0.6961], ["O", 0.4803, 0.1423, 0.7058], ["O", 0.6305, 0.7805, 0.5495], ["Ti", 0.7973, 0.7098, 0.8492], ["O", 0.8577, 0.589, 0.8234], ["O", 0.4575, 0.5066, 0.8991], ["O", 0.6292, 0.5591, 0.7718], ["O", 0.2156, 0.7243, 0.6513], ["O", 0.8001, 0.19, 0.5435], ["O", 0.8752, 0.8773, 0.972], ["O", 0.3832, 0.8857, 0.6937], ["Ti", 0.4842, 0.2299, 0.7994], ["O", 0.9184, 0.9603, 0.5089], ["Ti", 0.7643, 0.3835, 0.9117], ["O", 0.5992, 0.2611, 0.6547], ["O", 0.9424, 0.26, 0.7241], ["Ti", 0.9045, 0.536, 0.7691], ["O", 0.0626, 0.6731, 0.5932], ["O", 0.4754, 0.1412, 0.9532], ["O", 0.3255, 0.1842, 0.7999], ["O", 0.3995, 0.3079, 0.7417], ["O", 0.8449, 0.8499, 0.6602], ["O", 0.3013, 0.5093, 0.7837], ["O", 0.2797, 0.2511, 0.9148], ["Nd", 0.7045, 0.987, 0.7908], ["O", 0.997, 0.494, 0.7056], ["Ti", 0.5525, 0.6249, 0.9132], ["O", 0.035, 0.8061, 0.7427], ["O", 0.644, 0.1746, 0.0027], ["Ti", 0.4717, 0.3145, 0.6843], ["O", 0.1067, 0.2406, 0.6436], ["O", 0.4226, 0.6533, 0.696], ["O", 0.4193, 0.8731, 0.5009], ["O", 0.4202, 0.4628, 0.5191], ["Ti", 0.2936, 0.7234, 0.7064], ["O", 0.0655, 0.738, 0.9446], ["O", 0.3642, 0.696, 0.5491], ["Ti", 0.398, 0.5015, 0.8306], ["O", 0.5785, 0.6599, 0.9744], ["O", 0.0721, 0.7413, 0.8394], ["O", 0.0846, 0.2168, 0.8723], ["O", 0.1059, 0.9166, 0.6173], ["O", 0.1914, 0.594, 0.7146], ["O", 0.456, 0.7432, 0.9117], ["O", 0.3431, 0.1446, 0.5496], ["Ti", 0.338, 0.405, 0.9215], ["Ti", 0.1335, 0.8075, 0.7892], ["Ti", 0.8278, 0.003, 0.6813], ["Ti", 0.5679, 0.5933, 0.7161], ["O", 0.5582, 0.7503, 0.7432], ["O", 0.6392, 0.2838, 0.7725], ["O", 0.9066, 0.8776, 0.579], ["O", 0.1639, 0.9437, 0.8038], ["O", 0.9783, 0.6977, 0.669], ["O", 0.522, 0.9804, 0.5628], ["O", 0.02, 0.094, 0.5858], ["O", 0.2516, 0.0951, 0.8645], ["O", 0.5394, 0.567, 0.5951], ["O", 0.8807, 0.3412, 0.9496], ["O", 0.3551, 0.321, 0.6437], ["O", 0.6356, 0.5695, 0.4985], ["O", 0.8316, 0.9239, 0.735], ["O", 0.8119, 0.4089, 0.7664], ["Nd", 0.3564, 0.9805, 0.8118], ["Ti", 0.2575, 0.2446, 0.7466], ["Ti", 0.478, 0.8345, 0.5565], ["O", 0.8235, 0.1495, 0.7936], ["Ti", 0.2179, 0.2545, 0.8482], ["Ti", 0.003, 0.3413, 0.6813], ["O", 0.1699, 0.3015, 0.5631]]}, "definitions": "The barrier for holes is the channel's valence edge less the insulator's, and that for electrons is the insulator's conduction edge less the channel's. By our own rule, the glass's valence edge passes over one filled level for every 20 anions, which in oxides usually puts it 0.2 to 0.7 eV under the highest, and with nitrogen can put it further. Its conduction edge passes over up to as many empty levels that are spread over fewer than ten atoms.", "run_times": ["r²SCAN and HSE06 on the channel's crystal in our DFT code (8 atoms): 279 s on 16 vCPUs (AMD EPYC).", "melt, quench and vibrations of the glass with PET-MAD, 6 runs (103 atoms): 1,060 to 2,554 s each on 4 vCPUs (AMD EPYC, Intel Xeon).", "r²SCAN relaxation of the glass in our DFT code, 6 runs (103 atoms): 298 to 1,208 s each on 16 vCPUs (AMD EPYC, Intel Xeon).", "levels of the glass in our DFT code, once with HSE06 and twice with dielectric-dependent PBE0, 6 runs (103 atoms): 319 to 712 s each on 16 vCPUs (AMD EPYC, Intel Xeon).", "melt and quench of the insulator on the channel with PET-MAD, 10 runs (230 atoms): 731 to 1,534 s each on 16 vCPUs (AMD EPYC, Intel Xeon).", "r²SCAN relaxation of the stack in our DFT code, 10 runs (230 atoms): 352 to 694 s each on 16 vCPUs (Intel Xeon)."]}